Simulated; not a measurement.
{"formula": "K3YOs2O9", "space_group": "P-3m1", "property": "orbital make-up of the electronic states", "method": {"name": "r²SCAN, with Löwdin's projections of the states", "program": "our DFT code", "known_error": "In our tests on 61 crystals, our DFT code and VASP agreed within 0.05 eV on a centre and 1 point on a share nine times in ten, but another choice of orbitals often changes a share by 10 to 60% of itself, and typically moves a centre by 0.1 eV, or by 0.3 for an early metal's d and 0.7 for a metal's p."}, "notes": ["Our DFT code projects the states on free atoms' orbitals, made orthogonal by Löwdin's method, and our own script averages over energy, so counts and shares are approximate.", "A shell's centre is the mean energy of the middle 80% of its filled states, over all its element's atoms, and its marks are the means around their 10% and 90% points. Its count includes its share of the bonds, so a formally empty shell has one too.", "What a shell has below the lowest energy that is counted, as in the 2s bands of N, O and F, is left out, so its count can be short.", "Energies are from the Fermi level, and states are counted down to −12 eV, or −17 for K 3p. A shell may have gaps between its marks, so its centre is a mean and needn't be a level. Weight in a distant band can pull a mark far out, and the centre too.", "Densities of states are of both spins, and are converged to about 5%, except beside narrow peaks and in dips. Those at the Fermi level are averaged over about 0.1 eV, so beside a steep edge they take in its tail.", "The empty d shell of K isn't projected on, though those of Ca, Sr and Ba are. So the other atoms' figures take in part of that weight, and can read up to about a fifth higher than they would beside one of those three.", "The rest of the states lies in shells that aren't named, such as most elements' outer s, or in no orbital, as between the atoms. Most metals' empty p shells aren't projected on, so their neighbours' counts and shares take in part of that weight.", "The d shell of Y is wide enough to take in part of the neighbours' states, so its weight in the filled states and at the Fermi level can be too high.", "These states are calculated without spin–orbit coupling, which would split Os 5d.", "The remaining notes are on the crystal's structure and ground state.", "Without a U, r²SCAN can turn an insulating oxide or halide with moments into a metal.", "r²SCAN can give a metal moments that are too large, or that the real one lacks, and can choose the wrong order."], "caution": "The crystal's structure or ground state is in some doubt; see the notes after the results.", "values": {"filled_shells": {"K 3p": {"electrons_per_atom": 5.9, "centre_eV": -12.9, "lower_mark_eV": -13.1, "upper_mark_eV": -12.7}, "Y 4d": {"electrons_per_atom": 1.3, "centre_eV": -3.92, "lower_mark_eV": -6.7, "upper_mark_eV": -1.2}, "Os 5d": {"electrons_per_atom": 5.1, "centre_eV": -5.5, "lower_mark_eV": -8.0, "upper_mark_eV": -0.5}, "O 2p": {"electrons_per_atom": 4.9, "centre_eV": -3.91, "lower_mark_eV": -7.1, "upper_mark_eV": -1.9}}, "states_at_the_fermi_level_per_eV_per_atom": 0.27, "mean_states_per_eV_per_atom_in_ranges_from_the_fermi_level": {"−1.5 to 0 eV": 0.18, "−0.3 to 0 eV": 0.26, "0 to 0.3 eV": 0.31, "0 to 1.5 eV": 0.36}, "shares_at_the_fermi_level_percent": {"Os 5d": 48, "O 2p": 47, "Y 4d": 1, "the rest": 3}, "states_at_the_fermi_level_per_eV_per_atom_of_its_element": {"Y 4d": 0.053, "Os 5d": 0.98, "O 2p": 0.21}}, "structure": {"cell": {"a": 5.669, "c": 7.033}, "sites": [["K", "1a", 0, 0, 0], ["K", "2d", "1/3", "2/3", 0.3356], ["Y", "1b", 0, 0, 0.5], ["Os", "2d", "1/3", "2/3", 0.8467], ["O", "3e", 0.5, 0, 0], ["O", "6i", 0.1789, 0.8211, 0.6918]], "relaxed_in": "r²SCAN", "starting_structure": "a calculated one from the Alexandria database"}, "ground_state": {"method": "r²SCAN", "program": "our DFT code", "energy_above_hull_meV_per_atom": 0, "magnetic_order": "antiferromagnetic", "kind_of_order_is_decided_in_this_method": false}, "notes_on_the_results": {"notes": ["Within 1.5 eV of the Fermi level the density of states, per eV and atom and averaged over about 0.1 eV, is highest (1.04) at +0.85 eV. It stays above half of that from +0.58 to +0.97 eV. Within 1.5 eV of the Fermi level it is lowest (0.000) at the upper end of that range.", "The remaining notes are on the crystal's structure and ground state.", "The magnetic order is undecided, since the lowest states are too close to rank with confidence."]}, "run_times": {"this_property": ["Our DFT code, r²SCAN single point with density of states, 3 runs (30 atoms, 980-point k-mesh for the density of states, spin-polarised): from 54 s (484 k-points) to 2.4 min (147 k-points) on 16 vCPUs, summing to 5.5 min."]}}